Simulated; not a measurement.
{"formula": "Ac2PtO4", "space_group": "Cmce", "property": "spin–orbit splittings at the band edges", "method": {"name": "r²SCAN with spin–orbit coupling", "program": "dft", "known_error": "In our tests on 11 semiconductors with no atom heavier than tellurium, r²SCAN's split-off energies were typically 5% under the measured ones (in Carrier and Wei, arXiv:cond-mat/0403409), while its gaps are usually too narrow, and its spin splittings have had only one test against measurement (Sakano et al., arXiv:1205.3005)."}, "notes": ["The bands, and so the gap, were made self-consistent with spin–orbit coupling, with no atom moved.", "The crystal has an inversion, which with time reversal keeps every level twofold, so no band's spins are split.", "Coordinates of k are in the reciprocal axes of the conventional cell."], "caution": "The crystal's structure or ground state is in some doubt; see the notes after the results.", "values": {"r²SCAN_gap_without_the_coupling_eV": 0.64, "r²SCAN_gap_with_the_coupling_eV": 0.56, "valence_top_at": "Γ", "conduction_bottom_at": "near k = (0.5, 0, 0)", "valence_spin_splitting_meV": 0, "valence_spin_splitting_coefficient_α_eV_Å": 0, "conduction_spin_splitting_meV": 0, "conduction_spin_splitting_coefficient_α_eV_Å": 0}, "structure": {"cell": {"a": 13.671, "b": 5.817, "c": 5.816}, "sites": [["Pt", "4a", 0, 0, 0], ["Ac", "8d", 0.3478, 0, 0], ["O", "8e", 0.25, 0.2451, 0.25], ["O", "8f", 0, 0.205, 0.705]], "relaxed_in": "r²SCAN", "starting_structure": "a calculated one from the Alexandria database"}, "ground_state": {"method": "r²SCAN", "program": "dft", "energy_above_hull_meV_per_atom": 32, "magnetic_order": "none"}, "notes_on_the_results": {"notes": ["Without the coupling, neither edge is a threefold level that lies clear of the other bands, so no split-off energy is given.", "The remaining notes are on the crystal's structure and ground state.", "In our tests on compounds of Rh, Ir, Pd, Pt or Au with oxygen or a halogen, so narrow a gap in r²SCAN was typically 45 to 65% narrower than HSE06's, which may itself be too wide."]}, "run_times": {"this_property": ["r²SCAN+SOC single point with band energies (14 atoms, 64 k-points, with a search for the band edges over many further k-points): 6.1 min on 16 vCPUs (Intel Xeon)."]}}